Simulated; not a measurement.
{"formula": "BiAs2S4", "space_group": "P1", "property": "piezoelectric response", "method": {"name": "r²SCAN+rVV10, from the Berry phases and stresses of strained cells, the Born charges and the vibrations at Γ, at 0 K, with the response to a field in r²SCAN", "program": "dft", "known_error": "In our tests of r²SCAN on three crystals like wurtzite, d₃₃ was 2 to 20% from the measured one, and a soft crystal's coefficients, or those whose electrons' and atoms' parts largely cancel, can be much further off."}, "notes": ["The coefficients are the independent ones of one domain, in Voigt's notation, with x along a and y in the plane of a and b. e is for a held strain, and d for a free crystal. Both change sign in the inverted crystal.", "The values leave out spin–orbit coupling.", "The remaining notes are on the crystal's structure and ground state.", "Without spin–orbit coupling, the gap in r²SCAN+rVV10 of a compound of Pb, Bi or Po can be far wider than the real one, as it is in PbTe and Bi₂Te₃.", "With spin–orbit coupling a gap in r²SCAN+rVV10 is usually too narrow, so it needn't be nearer the real one than the gap without."], "values": {"largest_longitudinal_e_C_per_m2": 1.0, "largest_longitudinal_d_pC_per_N": 65.5, "largest_shear_d_pC_per_N": 118, "size_of_hydrostatic_d_pC_per_N": 28.6, "largest_longitudinal_g_mV_m_per_N": 291, "largest_thickness_coupling_k2_percent": 19.5, "largest_shear_thickness_coupling_k2_percent": 28.3, "largest_clamped_film_e31f_C_per_m2": 1.07, "largest_harvesting_figure_GPa": 5.5, "e_C_per_m2": {"e11": -0.46, "e12": -0.15, "e13": 0.1, "e14": -0.06, "e15": -0.52, "e16": -0.29, "e21": -0.09, "e22": -0.58, "e23": 0.15, "e24": -0.37, "e25": 0.04, "e26": 0.07, "e31": -0.1, "e32": -0.21, "e33": -0.99, "e34": -0.11, "e35": -0.03, "e36": 0.27}, "d_pC_per_N": {"d11": -17.3, "d12": -6.0, "d13": 29.6, "d14": -0.4, "d15": -61.4, "d16": -49.2, "d21": 10.2, "d22": -29.7, "d23": 7.1, "d24": -38.5, "d25": -8.7, "d26": 11.9, "d31": 19.4, "d32": 1.1, "d33": -45.5, "d34": -30.0, "d35": 24.5, "d36": 45.0}}, "structure": {"cell": {"a": 7.033, "b": 7.358, "c": 7.817, "alpha": 98.87, "beta": 109.88, "gamma": 108.39}, "sites": [["Bi", "1a", 0, 0, 0], ["Bi", "1a", 0.2053, 0.4585, 0.7309], ["As", "1a", 0.1472, 0.7736, 0.4078], ["As", "1a", 0.626, 0.3143, 0.3332], ["As", "1a", 0.6443, 0.2437, 0.8476], ["As", "1a", 0.6498, 0.6596, 0.4596], ["S", "1a", 0.2532, 0.7986, 0.1764], ["S", "1a", 0.3595, 0.2219, 0.5792], ["S", "1a", 0.3915, 0.2979, 0.0425], ["S", "1a", 0.5547, 0.9369, 0.8821], ["S", "1a", 0.8205, 0.8031, 0.2839], ["S", "1a", 0.863, 0.1572, 0.693], ["S", "1a", 0.9212, 0.6924, 0.7318], ["S", "1a", 0.9773, 0.4051, 0.3378]], "relaxed_in": "r²SCAN+rVV10", "starting_structure": "a calculated one from the Alexandria database"}, "ground_state": {"method": "r²SCAN+rVV10", "program": "dft", "energy_above_hull_meV_per_atom": 90, "magnetic_order": "none"}, "notes_on_the_results": {"notes": ["Elastic constants, with the atoms free and no field: C₁₁ = 47.8, C₁₂ = 18.2, C₁₃ = 19.4, C₂₂ = 34.6, C₂₃ = 17.0, C₃₃ = 41.3, C₄₄ = 14.3, C₅₅ = 15.0 and C₆₆ = 16.0 GPa, among others.", "The longitudinal e is largest in size along (x, y, z) = (−0.17, 0.21, 0.96), at −1.00 C/m². Of that, +0.34 comes from the electrons with the atoms held, and −1.34 from the atoms' shifts.", "A plate's most nearly longitudinal thickness vibration has a coupling k² of up to 19.5%, with the plate's normal along (x, y, z) = (−0.30, 0.53, 0.80). Along it, the static permittivity with the cell held is 16.3, and the stiffness against stretching is 28 GPa. A shear thickness vibration's k² is up to 28.3%, with the normal along (x, y, z) = (−0.82, −0.21, 0.54). Its motion is along (x, y, z) = (0.22, 0.66, 0.72), with an e of 0.72 C/m² in size and a stiffness at zero field of 6.3 GPa. The static permittivity along that normal is 23.9.", "In a film that its substrate holds in the plane, the transverse coefficient e₃₁,f, which is the charge on its faces for a stretch in the plane, is up to 1.07 C/m² in size, with the film's normal along (x, y, z) = (−0.50, 0.20, 0.84). With that normal, e₃₁,f is +1.07 C/m² for a stretch along (x, y, z) = (0.80, 0.48, 0.36), against +0.05 for one across that. Of the +1.07, −0.32 comes from the electrons with the atoms held, and +1.39 from the atoms' shifts. The harvesting figure e₃₁,f²/ε is up to 5.5 GPa, with the normal along (x, y, z) = (−0.46, 0.34, 0.82), where e₃₁,f is 1.05 C/m² in size and the film's relative permittivity is 22.6.", "In size, the largest longitudinal d is 65.5 pC/N, along (x, y, z) = (−0.41, 0.36, 0.84). The largest voltage coefficient g of a plate with electrodes on its faces, which is d over the free crystal's permittivity, both along its normal, is 291 mV m/N, along (x, y, z) = (−0.26, 0.56, 0.79). The largest shear coefficient of any cut is 118 pC/N in size, with the field along (x, y, z) = (−0.84, −0.17, 0.51), and the shear in a plane that contains the field. The hydrostatic coefficient, which is the polarisation that an equal pressure on all sides gives, is 28.6 pC/N in size."]}, "run_times": {"this_property": ["r²SCAN+rVV10 finite-difference Γ-point phonons with their ground state (14 atoms, 48 k-points): 17 s on one H100 GPU.", "r²SCAN DFPT permittivity and Born charges with their ground state (14 atoms, 48 k-points, further k-points of its own for the field's response): 74 s on 16 vCPUs (AMD EPYC).", "r²SCAN+rVV10 single point with Berry-phase polarisation, 13 runs (14 atoms, 5×5×5 k-mesh): 33 to 84 s each on 4 vCPUs, summing to 13 min.", "Together these used 70 vCPU-minutes and 17 s of an H100."]}}